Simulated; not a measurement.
{"formula": "Sr2AlTaO6", "space_group": "Fm-3m", "property": "surface energy and band edges", "of": {"face": "(1 1 1)", "termination": "half a plane of Al, with SrO3 at 1.11 Å beneath it as cut"}, "method": {"name": "r²SCAN on a slab, with HSE06 for the band edges that are marked so", "program": "dft", "known_error": "In our tests on ten faces, ionisation energies were on average 0.4 eV off in HSE06 and 0.8 in r²SCAN, and up to 1.1 and 1.7 too low (MgO), and seven faces' affinities 0.3 and 0.4 eV off on average, and up to 0.9 and 1.2; the surface energy is untested."}, "notes": ["The band edges are the crystal's own, and leave out the face's states in the gap.", "The cut leaves half of one plane on each side, and a face that ends in a whole plane can have very different values.", "The cut breaks 22.9 Sr–O (2.75 Å) and 11.4 Al–O (1.91 Å) bonds per nm², for the two new faces together.", "The slab is bare and stoichiometric. A learned potential (PET-OMat) chose its cut and starting positions, from which r²SCAN relaxed it, with its middle held. A reconstruction may have been missed.", "The remaining notes are on the crystal's structure and ground state.", "In a wide-gap oxide of Ti, V, Nb, Ta, Mo or W, the gap in r²SCAN is typically 0 to 15% below the measured edge of absorption, by our tests.", "With spin–orbit coupling a gap in r²SCAN is usually too narrow, so it needn't be nearer the real one than the gap without."], "caution": "Some of these results are doubtful; see the notes after them.", "structure": {"cell": {"a": 7.787}, "sites": [["Sr", "8c", 0.25, 0.25, 0.25], ["Al", "4a", 0, 0, 0], ["Ta", "4b", 0.5, 0.5, 0.5], ["O", "24e", 0.2457, 0, 0]], "relaxed_in": "r²SCAN", "starting_structure": "a calculated one from the Materials Cloud three-dimensional crystals database, as copied in the data set Massive Atomic Diversity", "slab": {"atoms": 100, "thickness_A": 22.5, "surface_cell": {"a": 5.51, "b": 9.54, "gamma": 90.0}}}, "values": {"surface_energy_J_per_m2": 1.87, "ionisation_energy_eV": 4.69, "electron_affinity_eV": 0.5, "ionisation_energy_hse06_eV": 5.36, "electron_affinity_hse06_eV": 0.13, "gap_at_face_eV": 3.16, "filled_surface_states_above_valence_top_eV": 0.12, "empty_surface_states_below_conduction_bottom_eV": 0.91, "tensile_surface_stress_averaged_over_directions_N_per_m": -2.4, "outer_atoms_move_out_from_slab_middle_A": {"Al": -0.62}}, "ground_state": {"method": "r²SCAN", "program": "dft", "energy_above_hull_meV_per_atom": 0, "magnetic_order": "none"}, "notes_on_the_results": {"notes": ["The lowest of the face's empty states lies only 1.41 eV under the vacuum level, and so may reach well outside the face.", "The values leave out spin–orbit coupling, which takes the crystal's gap from 4.18 to 4.07 eV, and can move both band edges."]}, "run_times": {"this_property": ["The learned potential PET-OMat, first guess at the structure, which DFT may not use (10 atoms): 7 s on 4 vCPUs (Intel Xeon).", "The learned potential PET-OMat, screening and relaxations of candidate slabs, 3 runs (at most 128 atoms): from 61 s (1 face) to 6.8 min (8 faces) on 16 vCPUs, summing to 9.0 min.", "r²SCAN single point, 7 runs: from 8 s (10 atoms, 112 k-points) to 49 s (50 atoms, 16 k-points, cell with vacuum) on 4 vCPUs (AMD EPYC), summing to 3.2 min.", "r²SCAN single point, 6 runs (cell with vacuum): from 15 s (60 atoms, 6 k-points) to 85 s (160 atoms, 6 k-points) on 16 vCPUs (AMD EPYC), summing to 4.3 min.", "r²SCAN relaxation in a fixed cell (30 atoms, 9 k-points, cell with vacuum, 5 steps): 27 s on 4 vCPUs (AMD EPYC).", "r²SCAN relaxation in a fixed cell, 5 runs (cell with vacuum): from 16 s (50 atoms, 9 k-points, 6 steps) to 3.1 min (160 atoms, 4 k-points, 8 steps) on 16 vCPUs (AMD EPYC), summing to 5.8 min.", "r²SCAN single point with band energies, 3 runs (cell with vacuum): from 37 s (50 atoms, 16 k-points, bands at 17 k-points) to 3.7 min (160 atoms, 6 k-points, bands at 14 k-points) on 16 vCPUs (AMD EPYC), summing to 6.0 min.", "r²SCAN single point with band energies (10 atoms, 4×4×4 k-mesh, bands at 1 k-point): 4 s on 4 vCPUs (AMD EPYC).", "HSE06 single point (10 atoms, 4×4×4 k-mesh): 6 s on 16 vCPUs (AMD EPYC).", "HSE06 single point, 2 runs (cell with vacuum): 78 s (30 atoms, 9 k-points) and 26 min (60 atoms, 6 k-points) on 16 vCPUs (AMD EPYC).", "HSE06 single point (100 atoms, 4 k-points, cell with vacuum): 2.3 h on 32 vCPUs (AMD EPYC).", "Together these used 87 vCPU-hours.", "These runs were for 3 cuts of its faces together."]}}